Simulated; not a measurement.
{"material": "amorphous Ge₄₁Sb₇Se₂₈S₂₄", "nominal_atomic_percent": {"Ge": 41.0, "S": 24.0, "Sb": 7.0, "Se": 28.0}, "how_its_cells_were_made": "A learned potential (a NEP) cooled 6 melts of about 100 atoms (starting temperature 1200 K) at 0.7 K/ps, under 0.3 GPa, and another, PET-MAD, annealed them. VASP, in r²SCAN+rVV10 without spin, then relaxed each glass's atoms and volume at 0 K. The melts were cooled under a load, which was chosen to bring six trial glasses near their measured densities. So fast a quench leaves more disorder than a real glass has, and the composition may really crystallise or unmix.", "cell": "Number 4 of 6. One cell's values scatter about the glass's.", "atoms_in_the_cell": {"Ge": 41, "S": 24, "Sb": 8, "Se": 28}, "structure": {"method": "A learned potential's quench, last relaxed in r²SCAN+rVV10 by our DFT code.", "cubic_cell_side_angstrom": 13.823, "positions_angstrom": {"Ge": [[8.42, 13.4, 13.8], [5.08, 8.27, 7.63], [7.44, 1.91, 9.03], [12.14, 4.51, 2.43], [9.11, 9.84, 3.28], [7.6, 6.13, 12.09], [0.81, 8.23, 11.12], [2.5, 10.03, 10.8], [0.2, 2.72, 3.02], [1.27, 6.58, 4.57], [3.05, 10.48, 2.69], [8.97, 12.41, 3.05], [3.65, 0.42, 3.12], [11.56, 10.58, 6.98], [3.3, 7.05, 1.46], [10.89, 7.95, 10.41], [2.16, 13.39, 10.0], [4.89, 0.17, 12.74], [5.03, 10.63, 11.04], [10.78, 2.53, 12.66], [13.56, 8.31, 13.31], [1.52, 11.36, 12.76], [1.9, 1.59, 8.36], [1.72, 3.04, 4.94], [5.07, 3.61, 11.38], [1.78, 11.59, 6.42], [11.42, 0.86, 1.78], [12.72, 0.39, 10.2], [10.27, 6.41, 8.51], [8.56, 9.9, 12.11], [11.17, 7.83, 12.95], [3.88, 6.58, 10.41], [9.83, 6.83, 5.05], [13.38, 6.91, 7.66], [6.42, 9.18, 4.58], [4.47, 12.1, 6.46], [12.37, 12.88, 8.03], [10.86, 5.65, 0.27], [9.51, 2.94, 4.86], [12.68, 3.18, 7.45], [6.42, 13.73, 6.82]], "S": [[6.89, 8.46, 12.5], [1.9, 1.62, 1.81], [12.15, 5.11, 8.82], [10.7, 0.96, 11.06], [7.87, 12.04, 11.98], [3.23, 1.35, 5.22], [5.33, 7.5, 5.54], [8.78, 3.65, 8.67], [2.32, 8.28, 3.29], [4.36, 12.97, 10.64], [11.3, 4.59, 12.06], [10.05, 9.62, 13.74], [4.33, 4.38, 9.48], [13.56, 6.38, 2.71], [12.5, 1.92, 0.16], [13.71, 9.68, 6.34], [13.8, 2.32, 9.61], [6.81, 2.14, 11.21], [7.13, 12.57, 1.58], [1.47, 11.38, 9.24], [11.19, 7.7, 6.86], [5.55, 1.78, 7.84], [5.5, 5.22, 12.85], [12.95, 8.58, 9.52]], "Sb": [[8.32, 2.54, 0.01], [5.74, 3.0, 4.81], [13.26, 10.07, 3.93], [5.08, 10.47, 0.02], [0.86, 6.05, 0.43], [7.83, 5.63, 7.45], [3.33, 3.64, 1.26], [8.57, 13.34, 8.53]], "Se": [[1.46, 5.97, 11.08], [6.78, 7.4, 9.1], [12.74, 0.8, 3.72], [8.36, 9.95, 5.66], [13.72, 10.48, 0.46], [1.14, 4.17, 6.97], [5.37, 2.28, 2.21], [0.49, 0.03, 6.81], [3.31, 8.63, 13.4], [7.78, 4.53, 4.18], [11.32, 4.79, 4.88], [3.22, 12.52, 0.3], [10.54, 0.5, 7.18], [10.87, 8.17, 3.23], [7.2, 8.46, 2.52], [11.48, 11.74, 4.76], [1.45, 11.99, 3.86], [7.12, 0.79, 4.7], [0.64, 13.63, 11.98], [5.64, 10.56, 7.91], [5.08, 11.17, 4.2], [9.44, 2.05, 2.35], [9.62, 9.9, 9.99], [3.39, 2.26, 12.47], [8.47, 5.41, 0.56], [3.04, 4.8, 3.88], [10.66, 12.55, 1.03], [2.96, 7.54, 8.22]]}}, "density": {"method": "The volume that VASP's r²SCAN+rVV10 gave after the learned potential's quench.", "known_error": "It was about 4% under the measured density in 32 chalcogenide glasses and films.", "g_per_cm3": 4.36}, "thermal_conductivity": {"method": "Calculated by the harmonic theory of Allen and Feldman, in r²SCAN+rVV10 without spin, by our plane-wave PAW DFT code. That relaxed the cell's atoms again at its volume, to 0.003 eV/Å, and found its force constants by perturbation theory, at 300 eV and Γ. They were interpolated to 4×4×4 wavevectors, with the long-ranged forces of the Born charges. A mode's diffusivity sums its couplings to the others by the heat flux, and we gave that sum's delta function a Gaussian's standard deviation of 0.46 meV, which is four spacings of the lower half of the modes. The modes have Bose–Einstein statistics, and the structure is frozen at every temperature. Anharmonicity, the long free paths of sound waves, any electrons' heat and a film's interfaces are left out.", "known_error": "It usually reads low, and it failed its check on changes. For about 35 chalcogenide glasses and films at room temperature, it gave a median of about 0.75 of the measured value, and 0.6 to 1.15 for eight in ten. Most bulk selenides read about 0.7, as did Ge₂Sb₂Te₅, the best-measured film, while one laboratory's films and two Te-rich glasses mostly read high. It followed the changes among bulk Ge–Ga–Se glasses, but among like tellurides it did worse than assuming none. Other temperatures are unchecked, and many such glasses soften or crystallise below 600 K.", "at_300_k_w_per_m_k": 0.198, "along_x_y_and_z_at_300_k_w_per_m_k": [0.191, 0.227, 0.176], "by_temperature_w_per_m_k": {"100 K": 0.171, "150 K": 0.186, "200 K": 0.193, "250 K": 0.196, "300 K": 0.198, "400 K": 0.2, "500 K": 0.201, "600 K": 0.202}}, "dielectric_response": {"method": "Perturbation theory in r²SCAN+rVV10 by our DFT code, on one shifted k-point, with the ions' part from the harmonic modes at Γ. One soft mode can dominate that part in a cell.", "known_error": "These weren't checked against measurements, and defect levels in a quenched cell's gap can inflate them. In 99 chalcogenide cells the electronic constant was a median 6% above that of a method in VASP, and the static one 9%. In this cell, the program warned that the k-points may be too few for this response.", "electronic_dielectric_constant": 10.8, "static_dielectric_constant": 23.8, "mean_born_charges_e": {"Ge": 2.21, "S": -2.25, "Sb": 2.44, "Se": -2.0}}, "run_times": ["r²SCAN+rVV10 relaxation, perturbation theory with a field and Allen–Feldman sums in our DFT code (101 atoms): 776 s on 16 vCPUs (AMD EPYC)."]}